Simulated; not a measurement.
{"formula": "CuGaRhO4", "space_group": "P4_122", "property": "lattice thermal conductivity", "of": {"temperature_K": 600}, "method": {"name": "the phonons' Boltzmann equation with three-phonon, four-phonon and isotope scattering but none by electrons or spins, and wave-like tunnelling between branches, on forces from r²SCAN", "program": "The DFT code, phono3py 4.13 and FourPhonon 1.3, with our own scripts for the force constants", "known_error": "In our test of r²SCAN near 300 K on 7 crystals with such strongly damped phonons, it was typically a factor of 1.4 from the measured value, and mostly too low. None of those was a metal or a magnet, or held hydrogen."}, "notes": ["The crystal is taken as perfectly ordered, and any mixing of its elements on one kind of site, as in a solid solution, would usually lower the conductivity, and greatly if their masses differ widely.", "The conductivity is a mean over directions, for the perfect lattice as it is at 0 K, whether or not that survives to this temperature.", "The force constants were fitted to the forces in 50 randomly displaced supercells, without the long-range forces of Born charges, which need a gap.", "The forces are those of the ferromagnetic state that was calculated, at 0 K. Heat that the spins carry is left out, and so is their scattering of phonons. That scattering would lower the lattice's part, above all where the spins are disordered.", "In r²SCAN the crystal has no gap, or one of under 0.1 eV. Heat that electrons carry, which is most of a good metal's, is left out, and so is their scattering of phonons. In our test, InAs, InSb and black phosphorus, whose calculated gaps are under 0.1 eV, came within 13% of their measured conductivities. Cu, TiC and θ-TaN came within 15% of the lattice's part in published calculations that have that scattering, but W was 4 times as high. Al was about 2 to 3.5 times as high as published even without it. TiN, HfN, TaC and NbC, which were checked for their high values, were 4 to 9 times as high as published lattice parts.", "The strongest bonds set the cubic forces' share, which says little of a loosely held atom.", "The carriers' medians are weighted by the heat that each mode carries, and that of the free path needn't be the product of the other two. These medians follow whichever modes still carry the heat, so more scattering can raise them.", "Branches are counted from the lowest at each wavevector.", "The phonons' mesh has 245 wavevectors, and a listed mode's share of the heat is that of all its equivalent wavevectors together. The modes nearest Γ also stand for the longer waves that the mesh misses, so their shares, and those of the lowest frequencies, depend on the mesh.", "Tunnelling between branches is in the conductivity, and is left out of the shares of the heat and of the medians.", "The heat capacity and the diffusivity too are the vibrations' alone.", "The supercells' electrons are smeared by 0.2 eV, which weakens any anomaly that comes from the Fermi surface.", "Wavevectors q are in the reciprocal axes of the conventional cell.", "The remaining notes are on the crystal's structure and ground state.", "r²SCAN binds monovalent Cu in oxides too weakly against divalent Cu and the metal, by about 0.1 eV for each Cu atom in our test against measurement. So it makes Cu₂O unstable against CuO and Cu, though the real one is stable.", "Without a U, r²SCAN can turn an insulating oxide or halide with moments into a metal.", "r²SCAN can give a metal moments that are too large, or that the real one lacks, and can choose the wrong order."], "caution": "Some of these results are doubtful; see the notes after them.", "structure": {"cell": {"a": 6.092, "c": 7.958}, "sites": [["Cu", "4c", 0.252, 0.252, 0.375], ["Ga", "4a", 0, 0.2457, 0], ["Rh", "4b", 0.5, 0.2481, 0], ["O", "8d", 0.0314, 0.2455, 0.7511], ["O", "8d", 0.2445, 0.4641, 1.0037]], "relaxed_in": "r²SCAN", "starting_structure": "a calculated one from the Open Quantum Materials Database"}, "values": {"conductivity_W_per_m_K": 2.6, "conductivity_by_axis_W_per_m_K": {"a": 2.7, "b": 2.7, "c": 2.5}, "isotopically_pure_conductivity_W_per_m_K": 2.6, "conductivity_in_100_nm_grains_W_per_m_K": 2.0, "conductivity_by_axis_within_one_100_nm_grain_W_per_m_K": {"a": 2.1, "b": 2.1, "c": 1.9}, "frequency_below_which_heat_is_carried_in_100_nm_grains_cm-1": {"50%": 56, "90%": 188}, "percent_of_heat_by_the_lowest_three_branches_in_100_nm_grains": 61, "lattice_thermal_diffusivity_mm2_per_s": 0.72, "isochoric_heat_capacity_MJ_per_m3_K": 3.65, "heat_carriers": {"median_free_path_nm": 32, "median_speed_km_per_s": 3.1, "median_lifetime_ps": 7.8, "percent_of_heat_capacity_that_carries_half_the_heat": 0.22}, "frequency_below_which_heat_is_carried_cm-1": {"50%": 50, "90%": 170}, "percent_of_heat_by_frequency_cm-1": {"0 to 25": 6, "25 to 50": 44, "50 to 75": 22, "75 to 100": 5, "100 to 125": 9, "125 to 150": 4, "150 to 175": 2, "175 to 200": 4, "200 to 225": 1, "over 225": 5}, "percent_of_heat_by_branch": {"1": 23, "2": 37, "3": 13, "4": 1, "5": 3, "6": 1, "7 to 84": 23}, "modes_that_carry_the_most_heat": [{"branch": 2, "at": "q = (1/7, 0, 0)", "equivalent_wavevectors": 4, "frequency_cm-1": 25, "speed_km_per_s": 3.2, "lifetime_ps": 55, "percent_of_heat": 12.0}, {"branch": 2, "at": "q = (1/7, 0, 1/5)", "equivalent_wavevectors": 8, "frequency_cm-1": 36, "speed_km_per_s": 3.1, "lifetime_ps": 21, "percent_of_heat": 7.5}, {"branch": 1, "at": "q = (1/7, 0, 0)", "equivalent_wavevectors": 4, "frequency_cm-1": 25, "speed_km_per_s": 3.1, "lifetime_ps": 28, "percent_of_heat": 5.7}, {"branch": 3, "at": "q = (1/7, 0, 0)", "equivalent_wavevectors": 4, "frequency_cm-1": 53, "speed_km_per_s": 6.2, "lifetime_ps": 6.0, "percent_of_heat": 5.0}, {"branch": 2, "at": "q = (0, 0, 1/5)", "equivalent_wavevectors": 2, "frequency_cm-1": 27, "speed_km_per_s": 3.2, "lifetime_ps": 40, "percent_of_heat": 4.7}, {"branch": 1, "at": "q = (0, 0, 1/5)", "equivalent_wavevectors": 2, "frequency_cm-1": 26, "speed_km_per_s": 3.0, "lifetime_ps": 34, "percent_of_heat": 3.7}, {"branch": 3, "at": "q = (0, 0, 1/5)", "equivalent_wavevectors": 2, "frequency_cm-1": 42, "speed_km_per_s": 4.9, "lifetime_ps": 13, "percent_of_heat": 3.7}, {"branch": 1, "at": "q = (1/7, 0, 1/5)", "equivalent_wavevectors": 8, "frequency_cm-1": 29, "speed_km_per_s": 2.5, "lifetime_ps": 15, "percent_of_heat": 3.5}], "heat_capacity_weighted_anharmonic_linewidth_percent_of_frequency": 5.8, "cubic_forces_at_classical_thermal_displacements_percent_of_harmonic": 22, "four_phonon_percent_of_heat_carrying_phonons_scattering": 13, "tunnelling_percent_of_conductivity": 27}, "ground_state": {"method": "r²SCAN", "program": "dft", "energy_above_hull_meV_per_atom": 31, "magnetic_order": "ferromagnetic", "kind_of_order_is_decided_in_this_method": false}, "notes_on_the_results": {"notes": ["The conductivity would be 13% higher without four-phonon scattering, and unchanged in the relaxation-time approximation.", "Our own correction for the longest sound waves, which phono3py's mesh samples poorly, gives 16% of the conductivity.", "The grains' walls are taken to scatter every phonon. The conductivity in grains includes 0.72 W/(m K) of tunnelling, which was calculated again with the walls' scattering added to the modes' widths. The values by axis within one grain include tunnelling.", "Tunnelling isn't calculated again for the mean values without four-phonon scattering and with one isotope of each element, but is held at 0.72 W/(m K).", "By the fitted force constants, the lowest optical mode at Γ is 81 cm⁻¹, moving the atoms mostly along c, with 62% of its kinetic energy on Cu, 16% on Rh and 13% on Ga; and the lowest mode of the waves that double the cell, at Z, is 62 cm⁻¹, moving the atoms mostly perpendicular to c, with 29% of its kinetic energy on Rh, 29% on Cu, 23% on Ga and 18% on O. A mode can be low because its atoms are heavy, so these shares needn't show which atom is held most loosely. But a separate calculation by frozen waves gave 61 cm⁻¹ for the lowest optical mode at Γ. So at least one of the two calculations is off there, and the conductivity may be too.", "At 600 K its phonons are strongly damped. Heat then also shifts their frequencies, which is left out, and can change the value by a third or more.", "A separate calculation of its harmonic spectrum, by frozen waves, found no imaginary mode at its own wavevectors.", "The remaining notes are on the crystal's structure and ground state.", "The magnetic order is undecided, since the lowest states are too close to rank with confidence."]}, "run_times": {"this_property": ["Drawing of randomly displaced supercells: 3 s on 4 vCPUs (AMD EPYC).", "r²SCAN single point, 54 runs (spin-polarised): from 76 s (84 atoms, 3×3×3 k-mesh) to 9.8 min (140 atoms, 18 k-points) on 16 vCPUs, summing to 3.1 h.", "phono3py and FourPhonon, phonon Boltzmann transport with three-phonon scattering and randomly sampled four-phonon processes, after a fit of force constants to given forces (28 atoms, 245 three-phonon q-points): 6.5 min on 16 vCPUs (AMD EPYC).", "Together these used 51 vCPU-hours."]}}